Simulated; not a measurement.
{"series": "Al(CH3CH(CH2)CH3)(acac)* (CH3CH(CH2)CH3 is isobutyl, C4H9) (acac is acetylacetonate, C5H7O2), on the clean faces of conductors", "what_changes": "the face", "about": "These values are gathered from the members' own records, and the series may have further members that aren't given here. A pair of members is compared in the methods that have both. The methods disagree on it if two put it in opposite orders, each by more than any stated margin, and it's otherwise too close to tell if one is within that margin. Signs are counted likewise. A percentage is null where the mean size is within the margin. Agreement between methods doesn't show that they're right.", "quantities": [{"quantity": "the energy of Al(solid) + 9 CH4(g) + 2 H2O(g) → Al(CH3CH(CH2)CH3)(acac)* + 12 H2(g), in eV", "methods_and_checks": ["Plane-wave PAW DFT. rev-vdW-DF2 made the structures and vibrations, from starts that learned potentials proposed, and r²SCAN+rVV10, optB88-vdW and RPBE are single points on those structures. optB88-vdW is close kin to rev-vdW-DF2, so their agreement shows little, and RPBE has no dispersion, so it binds large fragments too weakly. A star marks what is adsorbed. Each fragment is alone in its cell on a clean face, where a film that grows is crowded and rough. Energies are electronic, with no zero-point energy unless they say so. Against 9 binding energies of H, O and small molecules on Ru, Rh and Ir, derived from measurements, the mean absolute error was 0.33 eV (29% of the mean size) in rev-vdW-DF2, 0.49 (43%) in r²SCAN+rVV10, 0.33 (29%) in optB88-vdW and 0.29 (25%) in RPBE. In rev-vdW-DF2, all of them were too strong. RPBE's error is mostly that of NH₃ and two alkanes, which it binds too weakly or not at all. In rev-vdW-DF2, 7 differences between them of over 0.2 eV (0.61 on average) were 25% off, and 100% had the right sign. So rev-vdW-DF2 missed our pass mark (0.2 eV and 25%, with differences under 50% off and 85% right in sign). Trends between faces are barely tested. No measured case had a halogen, a precursor or a large ligand, or was on Mo or a compound. In all 26 whole reactions that were checked against tabulated enthalpies (of metal halides, carbonyls and RuO₄), all four methods put the way from the gaseous precursor to the film too far uphill, by a mean 1.6 to 1.9 eV a molecule (47% to 57% of the mean size). Their spread doesn't show this error, and how it's shared among the steps is unknown."], "members": [{"member": "Al₃Sc(111)", "rev-vdW-DF2": 4.58, "r²SCAN+rVV10": 5.46, "optB88-vdW": 4.13, "RPBE": 8.2}, {"member": "IrAl(110)", "rev-vdW-DF2": 3.48, "r²SCAN+rVV10": 4.05, "optB88-vdW": 3.15, "RPBE": 7.32}, {"member": "NiAl(100)", "rev-vdW-DF2": 2.94, "r²SCAN+rVV10": 3.57, "optB88-vdW": 2.38, "RPBE": 6.44}, {"member": "NiAl(110)", "rev-vdW-DF2": 4.57, "r²SCAN+rVV10": 5.38, "optB88-vdW": 4.11, "RPBE": 7.6}, {"member": "Ni₂Al₃(10-11)", "rev-vdW-DF2": 3.6, "r²SCAN+rVV10": 4.38, "optB88-vdW": 3.04, "RPBE": 7.16}, {"member": "RhAl(110)", "rev-vdW-DF2": 3.95, "r²SCAN+rVV10": 4.6, "optB88-vdW": 3.61, "RPBE": 7.78}, {"member": "RuAl(100)", "rev-vdW-DF2": 3.67, "r²SCAN+rVV10": 4.58, "optB88-vdW": 3.16, "RPBE": 7.09}, {"member": "RuAl(110)", "rev-vdW-DF2": 3.64, "r²SCAN+rVV10": 4.19, "optB88-vdW": 3.38, "RPBE": 7.71}, {"member": "η₂-CuAl(001)", "rev-vdW-DF2": 3.77, "r²SCAN+rVV10": 4.56, "optB88-vdW": 3.19, "RPBE": 7.19}, {"member": "θ-CuAl₂(001)", "rev-vdW-DF2": 4.19, "r²SCAN+rVV10": 5.03, "optB88-vdW": 3.66, "RPBE": 7.37}, {"member": "θ-CuAl₂(101)", "rev-vdW-DF2": 4.58, "r²SCAN+rVV10": 5.37, "optB88-vdW": 4.06, "RPBE": 7.92}], "agreement": {"margin": 0.05, "all methods but RPBE": {"on_each_member's_sign": {"agree": 11, "disagree": 0}, "on_each_pair's_order": {"agree": 42, "disagree": 4, "too_close_to_tell": 9}}, "all methods": {"on_each_member's_sign": {"agree": 11, "disagree": 0}, "on_each_pair's_order": {"agree": 36, "disagree": 11, "too_close_to_tell": 8}}, "r²SCAN+rVV10 against rev-vdW-DF2": {"on_each_member's_sign": {"agree": 11, "disagree": 0}, "on_each_pair's_order": {"agree": 47, "disagree": 0, "too_close_to_tell": 8}, "mean_difference": 0.745, "mean_absolute_difference_as_percent_of_the_mean_size": 19.1, "mean_absolute_difference_in_changes_between_members_as_percent_of_their_mean_size": 23.7}, "optB88-vdW against rev-vdW-DF2": {"on_each_member's_sign": {"agree": 11, "disagree": 0}, "on_each_pair's_order": {"agree": 44, "disagree": 2, "too_close_to_tell": 9}, "mean_difference": -0.464, "mean_absolute_difference_as_percent_of_the_mean_size": 11.9, "mean_absolute_difference_in_changes_between_members_as_percent_of_their_mean_size": 20.1}, "RPBE against rev-vdW-DF2": {"on_each_member's_sign": {"agree": 11, "disagree": 0}, "on_each_pair's_order": {"agree": 39, "disagree": 9, "too_close_to_tell": 7}, "mean_difference": 3.53, "mean_absolute_difference_as_percent_of_the_mean_size": 90.3, "mean_absolute_difference_in_changes_between_members_as_percent_of_their_mean_size": 58.3}}}]}